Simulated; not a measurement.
{"formula": "Co3MnS4", "space_group": "P-43m", "property": "electronic permittivity and Born charges", "method": {"name": "HSE06 perturbation theory, with the ions held, on the structure from r²SCAN, in its magnetic order", "program": "dft", "known_error": "In our tests of HSE06 on 15 magnetic insulators, beside four in which it gave no value or didn't finish, the electronic permittivity was typically 6% from the measured one, and no crystal's mean error was much over 10%, except in two compounds of Eu, whose values were 20 and 51% too high."}, "notes": ["The indices and the reflectance, at normal incidence, hold well below the gap and above the vibrations, and the polarisability is by Clausius and Mossotti's relation.", "Tensors have x along a and y in the plane of a and b, and a Born tensor is that of the atom at its site's listed position, with a row for each direction of the field.", "The structure's stability wasn't tested in HSE06.", "The remaining notes are on the crystal's structure and ground state.", "r²SCAN's large moments can open a gap in a chalcogenide or pnictide of Fe, Co or Ni that is really a metal, as FeSe is, though a real gap may also be over twice as wide.", "r²SCAN can choose the wrong magnetic order, or give one to a crystal that really has none."], "caution": "Some of these results are doubtful; see the notes after them.", "values": {"electronic_permittivity": 6.63, "refractive_index": 2.58, "principal_refractive_indices": [2.575, 2.575, 2.575], "birefringence": 0.0, "reflectance_below_the_gap": 0.194, "electronic_polarisability_Å3_per_formula_unit": 24.1, "electronic_permittivity_tensor": [[6.63, 0, 0], [0, 6.63, 0], [0, 0, 6.63]], "born_charges_e": [{"site": "Co", "mean": 1.58, "tensor": [[3.0, 0, 0], [0, 0.88, 0], [0, 0, 0.88]]}, {"site": "Mn", "mean": 0.72}, {"site": "S", "mean": -1.37, "tensor": [[-1.37, 0.26, 0.26], [0.26, -1.37, 0.26], [0.26, 0.26, -1.37]]}]}, "structure": {"cell": {"a": 5.367}, "sites": [["Co", "3c", 0, 0.5, 0.5], ["Mn", "1b", 0.5, 0.5, 0.5], ["S", "4e", 0.2562, 0.2562, 0.2562]], "relaxed_in": "r²SCAN", "starting_structure": "a calculated one from the Alexandria database"}, "ground_state": {"method": "r²SCAN", "program": "dft", "energy_above_hull_meV_per_atom": 132, "magnetic_order": "ferrimagnetic"}, "notes_on_the_results": {"notes": ["Where the gap without exact exchange is narrow or closed, as it is here, HSE06's electronic permittivity can be far off."]}, "run_times": {"this_property": ["HSE06 single point (8 atoms, 54 k-points, spin-polarised): 55 s on 16 vCPUs (Intel Xeon).", "HSE06 DFPT permittivity and Born charges with their ground state (8 atoms, 54 k-points, further k-points of its own for the field's response, spin-polarised): 2.8 min on 32 vCPUs (Intel Xeon).", "Together these used 1.7 vCPU-hours."]}}